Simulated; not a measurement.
{"formula": "CaAu8", "space_group": "I4/mmm", "property": "electric field gradients and quadrupole couplings", "method": {"name": "r²SCAN", "program": "dft", "known_error": "These runs use's own PAW data, which differ from the ground state's."}, "notes": ["The gradients are for atoms at rest. Vzz is the tensor's principal value of largest size. A coupling is the size of eQVzz/h, for the isotope's tabulated quadrupole moment Q (Stone, IAEA, INDC(NDS)-0833, 2021). A site's number counts its element's sites in the structure's order.", "Spin–orbit coupling is left out, which can move the gradients at and beside Au. In our tests it moved some heavy elements' by next to nothing, and Bi's in Bi₂Se₃ by over half."], "caution": "Some of these results are doubtful; see the notes after them.", "structure": {"cell": {"a": 8.737, "c": 4.331}, "sites": [["Ca", "2a", 0, 0, 0], ["Au", "8h", 0.3314, 0.3314, 0], ["Au", "8i", 0.3358, 0, 0]], "relaxed_in": "r²SCAN", "starting_structure": "a calculated one from the Alexandria database"}, "values": {"sites": {"Ca": {"Vzz_1e21_V_per_m2": -1.08, "asymmetry": 0.0, "isotope": "43Ca", "quadrupole_coupling_size_MHz": 1.06, "highest_NQR_line_MHz": 0.228}, "Au1": {"Vzz_1e21_V_per_m2": 5.93, "asymmetry": 0.94, "Vzz_axis": "along c", "isotope": "197Au", "quadrupole_coupling_size_MHz": 78.4, "highest_NQR_line_MHz": 44.7}, "Au2": {"Vzz_1e21_V_per_m2": 10.6, "asymmetry": 0.07, "Vzz_axis": "at right angles to c (along its bonds to Au and Ca)", "isotope": "197Au", "quadrupole_coupling_size_MHz": 140, "highest_NQR_line_MHz": 70.2}}}, "ground_state": {"method": "r²SCAN", "program": "dft", "energy_above_hull_meV_per_atom": 71, "magnetic_order": "none"}, "notes_on_the_results": {"notes": ["By Löwdin's projections in the DFT code, Au1's d orbitals hold 9.74 electrons, and dxy + dx²−y² − (dxz + dyz)/2 − dz² is −0.01, with z along the axis of Vzz; Au2's d orbitals hold 9.76 electrons, and dxy + dx²−y² − (dxz + dyz)/2 − dz² is +0.01, with z along the axis of Vzz. These counts move charge from anions to cations, so they compare only between sites with like neighbours, and to about 0.03 electron. A positive imbalance makes Vzz more positive, but uneven p orbitals, which aren't counted, often outweigh it.", "The gradient at Au1 and Au2 is less sure than the known error says. Those of linear gold(I) were 11 to 38% too small, and those of square-planar gold(III) up to 1.9 mm/s off, most of all where the measured one is near zero.", "At Ca, a coarser mesh of k-points may change the gradient by up to a quarter, or by 0.04 × 10²¹ V/m² where it is small.", "Where the asymmetry is near 1, Vzz's sign and axis say little."]}, "run_times": {"this_property": ["r²SCAN single point with electric field gradients (9 atoms, 2,560 k-points): 2.0 min on 4 vCPUs (Intel Xeon).", "r²SCAN single point with electric field gradients on a coarser k-mesh as a check (9 atoms, 1,215 k-points): 24 s on 4 vCPUs (Intel Xeon).", "r²SCAN single point (9 atoms, 648 k-points): 17 s on 4 vCPUs (AMD EPYC).", "Together these used 11 vCPU-minutes."]}}